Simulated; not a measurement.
{"formula": "Zr(PO4)F", "space_group": "C2/c", "property": "point defect", "of": {"defect": "O on F's site"}, "method": {"name": "r²SCAN supercell at one k-point, searched from several starting structures in PBEsol, corrected for its size, and set against HSE06's band edges", "program": "VASP 6.6.1, with our DFT code for the band edges and the permittivity, and pydefect 0.10.1 for the correction", "known_error": "This sort of defect wasn't checked systematically, but donors' levels deeper than 0.1 eV were 0.4 eV from measured ones on average, and anion vacancies' 0.6 eV, and localised holes were up to 0.8 eV too deep; formation energies were 0.5 eV off for Schottky and Frenkel pairs, nearly all in halides, and a like calculation of neutral oxygen vacancies was 0.8 eV off."}, "notes": ["Charges from +1 to −1 were calculated, in a supercell of 70 atoms whose images lie 10.7 Å apart. There, at one mean-value k-point, away from Γ, VASP relaxed eight defect structures with PBEsol, and then, with r²SCAN, the best at each charge that the defect held. A relaxation stops, often at its first step in the second functional, once it is predicted to gain under 4 meV more in the first or 8 meV in the second, and that gain is counted. One that runs out of steps may have up to 50 meV left. The size correction (after Kumagai and Oba) uses a static permittivity of 7.9 to 10.6 by axis.", "The remaining notes are on the crystal's structure and ground state.", "The gap in r²SCAN is typically 20 to 30% too narrow, by our tests."], "caution": "Some of these results are doubtful; see the notes after them.", "values": {"host_band_gap_eV": 6.13, "stable_charges": [0, -1], "further_charges_may_be_stable": true, "transition_levels": [{"charges": "0/-1", "above_valence_band_eV": 1.51, "below_conduction_band_eV": 4.63, "kind": "hole localised at the defect"}], "formation_energy_with_fermi_level_at_valence_band_top_eV": {"0": 1.69, "-1": 3.19}, "formation_energy_with_fermi_level_in_mid_gap_eV": 0.13, "growth_for_these_energies": {"favours_the_defect": "most", "chemical_potentials_from_elements_at_0_K_eV": {"O": -1.1, "F": -2.72}, "in_equilibrium_with": ["the phases into which the crystal would decompose, in its place", "O₂ gas at 1000 K and 1 bar", "solid ZrF₄ from the Materials Project", "solid ZrP₂O₇ (structure by analogy)", "solid Zr₂O(PO₄)₂ from the Materials Project"]}, "opposite_growth": {"chemical_potentials_from_elements_at_0_K_eV": {"O": -3.41, "F": -3.87}, "in_equilibrium_with": ["the phases into which the crystal would decompose, in its place", "elemental P", "solid ZrF₄ from the Materials Project", "solid ZrP₂O₇ (structure by analogy)", "solid Zr₂O(PO₄)₂ from the Materials Project"], "adds_to_formation_energy_eV": 1.15}, "unpaired_electrons": {"0": 1, "-1": 0}, "capture_of_a_carrier": {"charge_before": 0, "captures": "electron", "zero_phonon_line_eV": 4.63, "relaxation_energy_eV": 1.59, "mean_phonon_energy_meV": 68, "huang_rhys_factor": 23.4, "classical_barrier_to_nonradiative_capture_eV": 1.46, "emission_peak_if_radiative_eV": 3.04, "emission_width_at_300_K_eV": 0.83}}, "structure": {"cell": {"a": 7.717, "b": 7.373, "c": 7.715, "beta": 117.81}, "sites": [["Zr", "4c", 0.25, 0.25, 0], ["P", "4e", 0, 0.1303, 0.25], ["O", "8f", 0.0978, 0.2494, 0.1585], ["O", "8f", 0.1553, 0.0084, 0.408], ["F", "4e", 0, 0.6632, 0.25]], "relaxed_in": "r²SCAN", "starting_structure": "a guess, made by putting other elements into another crystal's structure, and relaxing or resizing it with learned potentials"}, "ground_state": {"method": "r²SCAN", "program": "our DFT code", "energy_above_hull_meV_per_atom": 7, "magnetic_order": "none"}, "notes_on_the_results": {"notes": ["Aligned by the mean electrostatic potential, HSE06's valence-band top lies 0.80 eV below r²SCAN's, and its conduction-band bottom 0.42 eV above r²SCAN's, whose gap is 4.91 eV with the supercell's settings. Unless it is said below, a deep level stays put while those edges move, so its depth changes by that edge's shift.", "At the level (0/−1) the hole is localised on a pair of O that were 2.52 Å apart. Its energy is taken from the orbital that it empties, in the distorted cell with that orbital filled, since r²SCAN would spread it out, and moves with the valence-band top from r²SCAN to HSE06. It isn't known whether the defect can turn positive, since no starting structure put a second hole into the first one's distortion.", "At a charge of −1, it has 2 Zr at 1.94 Å, where F had 2 Zr at 2.09 Å. At a charge of 0 the defect has the localised hole. It is shared by two O, which close from 2.52 to 2.29 Å and hold 47% and 44% of its orbital.", "These energies put the crystal 7 meV per atom above its competing phases of other formulas, which is within the functional's error, so it is taken as level with them, which narrows the chemical potentials' range or fixes them.", "At a charge of 0 the defect can capture an electron from the conduction-band bottom, which frees 4.63 eV. The atoms then move, by 3.0 amu^½ Å in mass-weighted distance, and give 1.59 eV to phonons, so the emission peaks at 3.04 eV. Of that relaxation, 0.42 eV is the correction for the cell's size, mostly for the ions' polarisation beyond it. The motion and its forces are only those within the cell. By the forces that set off that motion, the phonons' mean energy is 68 meV, and so the Huang–Rhys factor is 23. That makes the band 0.77 eV wide at half its height in the cold, and 0.83 eV at 300 K. The two states' parabolas cross 1.5 eV up, which is the classical barrier to capture without light. Any error in HSE06's gap passes into these energies. Stiff modes rule the phonons' mean energy, so the Huang–Rhys factor is a lower bound. The electron is taken from its band's edge, though by this method it first traps itself in this crystal, by 0.76 eV, which would lower the zero-phonon line by as much. In our tests in GaN, this method's emission peaks were 0.15 to 0.9 eV too low.", "At a charge of +1 at least one starting structure didn't settle, or rearranged the whole cell, and is left out.", "By this method a hole also traps itself in the perfect crystal, by 0.98 eV, so no more than the rest of its depth binds it to the defect.", "F₂ and O₂ are taken as no richer than at 1000 K and 1 bar, and all else is at 0 K. With the Fermi level less than 2.94 eV below the conduction-band bottom its energy is below zero, so it would form until it had pushed the Fermi level back.", "Only the nearest neighbours are listed, so longer bonds may be left out. HSE06 often makes so wide a gap too narrow, by a few tenths of an eV or, in the widest, by over 2 eV, so levels may lie further from one edge or both than is given, and one just inside the true gap may be missed. The edges' error also passes into the formation energies of charged states, and of those with a shallow or localised carrier."]}, "run_times": {"this_property": ["Our DFT code, r²SCAN single point (14 atoms, 45 k-points): 8 s on 4 vCPUs (Intel Xeon).", "Our DFT code, HSE06 single point with band energies (14 atoms, 45 k-points, bands at 5 k-points): 53 s on 16 vCPUs (Intel Xeon).", "Our DFT code, r²SCAN single point with band energies (14 atoms, 96 k-points, bands at 4 k-points): 11 s on 4 vCPUs (Intel Xeon).", "Our DFT code, r²SCAN DFPT Γ-point phonons, permittivity and Born charges with their ground state (14 atoms, 45 k-points, further k-points of its own for the field's response): 35 s on 16 vCPUs (Intel Xeon).", "pydefect, finite-size charge corrections, 18 runs: 2 to 4 s each on 4 vCPUs, summing to 48 s.", "Its runs, timed or not, include those on the perfect crystal, and any on an element, but not those behind its hull of competing phases."]}}